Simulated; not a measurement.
{"formula": "Na2B12I12", "space_group": "P-1", "property": "point defect", "of": {"defect": "I vacancy", "site": ["I", "2i", 0.3317, 0.4942, 0.2363]}, "method": {"name": "HSE06 supercell at one k-point, with the atoms held where r²SCAN+rVV10 left them after a search in PBEsol, and corrected for its size", "program": "VASP 6.6.1, with our DFT code for the band gap and the permittivities, and pydefect 0.10.1 for the correction", "known_error": "Seven anion vacancies' levels were 0.5 eV from measured ones on average."}, "notes": ["The remaining notes are on the crystal's structure and ground state.", "The gap in r²SCAN+rVV10 is typically 20 to 30% too narrow, by our tests.", "With spin–orbit coupling a gap in r²SCAN+rVV10 is usually too narrow, so it needn't be nearer the real one than the gap without."], "caution": "Some of these results are doubtful; see the notes after them.", "structure": {"cell": {"a": 10.026, "b": 10.197, "c": 17.322, "alpha": 72.75, "beta": 70.7, "gamma": 59.59}, "sites": [["Na", "2i", 0.1547, 0.2082, 0.06], ["Na", "2i", 0.378, 0.1985, 0.5897], ["B", "2i", -0.0109, 0.8885, 0.595], ["B", "2i", 0.0353, 0.045, 0.5759], ["B", "2i", 0.0664, 0.81, 0.5009], ["B", "2i", 0.1395, 0.062, 0.4709], ["B", "2i", 0.1597, 0.9172, 0.4244], ["B", "2i", 0.1739, 0.8761, 0.5302], ["B", "2i", 0.3144, 0.5179, 0.0366], ["B", "2i", 0.3574, 0.6701, 1.0313], ["B", "2i", 0.4266, 0.4972, 0.1046], ["B", "2i", 0.3692, 0.6187, 0.9382], ["B", "2i", 0.4829, 0.339, 0.0555], ["B", "2i", 0.4471, 0.4147, 0.9532], ["I", "2i", -0.0241, 0.7406, 0.7133], ["I", "2i", 0.0723, 0.5461, 0.084], ["I", "2i", 0.0785, 0.1061, 0.6726], ["I", "2i", 0.1477, 0.5693, 0.4983], ["I", "2i", 0.1668, 0.8832, 1.0734], ["I", "2i", 0.3317, 0.4942, 0.2363], ["I", "2i", 0.209, 0.7647, 0.8551], ["I", "2i", 0.3192, 0.1432, 0.4302], ["I", "2i", 0.3639, 0.8115, 0.3274], ["I", "2i", 0.4621, 0.1324, 0.1259], ["I", "2i", 0.3787, 0.3047, 0.8935], ["I", "2i", 0.3923, 0.7109, 0.5711]], "relaxed_in": "r²SCAN+rVV10", "starting_structure": "a guess, made by putting other elements into another crystal's structure, and relaxing or resizing it with learned potentials"}, "values": {"host_band_gap_eV": 2.7, "stable_charges": [1, 0], "transition_levels": [{"charges": "+1/0", "above_valence_band_eV": 0.41, "below_conduction_band_eV": 2.3}]}, "ground_state": {"method": "r²SCAN+rVV10", "program": "our DFT code", "energy_above_hull_meV_per_atom": 0, "magnetic_order": "none"}, "notes_on_the_results": {"notes": ["Charges from +3 to −1 were calculated, in a supercell of 52 atoms whose images lie 10.0 Å apart. There, at one mean-value k-point, away from Γ, VASP relaxed ten defect structures with PBEsol, and then, with r²SCAN+rVV10, the best at each charge that the defect held. A relaxation stops, often at its first step in the second functional, once it is predicted to gain under 4 meV more in the first or 8 meV in the second, and that gain is counted. One that runs out of steps may have up to 50 meV left. The size correction (after Kumagai and Oba) uses a static permittivity taken as 4.6 to 5.4 by axis. In our DFT code's perturbation theory with r²SCAN a polar vibration is too near zero in frequency to fix the permittivity, and that vibration is taken as real and very soft. Of two sites it is on the one that is lowest at a charge of +1, by 0.35 eV in PBEsol. Its other charges were started only there, and on another site its levels may differ. Of the twelve sites that I has, only three were calculated.", "VASP then ran HSE06 on three of the defect's structures and on the perfect cell, with the atoms held. Those are the states that were stable in r²SCAN or might become so, and the hybrid hasn't tested any other charge. The valence-band top is the perfect cell's highest level, moved by r²SCAN's step from its k-point to the true top, and the gap of 2.7 eV is HSE06's by our DFT code. These values leave out spin–orbit coupling, which narrows the ground state's gap by 0.12 eV.", "As the Fermi level rises through the gap, the defect's charge goes from +1 to 0. (+1/0) lies 0.41 eV above the valence-band top and 2.30 eV below the conduction-band bottom. No negative state was found to be stable in the gap (though the crossing (0/−1) lies only 0.08 eV inside the conduction band).", "Counting from the valence-band top, the study from r²SCAN+rVV10's energies, in the same gap, has (+1/0) at 0.34 eV; (0/−1) at 2.68 eV.", "At a charge of +1, its nearest B (at first 2.16 Å away) moves about 0.25 Å outwards. At a charge of 0, with one unpaired electron and 68% of the atoms' spin on one B, its nearest B (at first 2.16 Å away) moves about 0.1 Å outwards.", "HSE06 often makes so wide a gap too narrow, by a few tenths of an eV or, in the widest, by over 2 eV, so levels may lie further from one edge or both than is given, and one just inside the true gap may be missed.", "The remaining notes are on the crystal's structure and ground state.", "The crystal's relaxation moved far from the starting structure.", "The crystal's strongest bonds, judged by their lengths, formed layers before its relaxation, and now form a three-dimensional network.", "The ground state's band edges weren't searched for again with spin–orbit coupling, so its gap with that may be too wide."]}, "run_times": {"this_property": ["Our DFT code, r²SCAN single point, 2 runs (52 atoms): 28 s (12 k-points) and 50 s (32 k-points) on 16 vCPUs (Intel Xeon).", "Our DFT code, r²SCAN single point with band energies, 3 runs (52 atoms): from 27 s (18 k-points, bands at 4 k-points) to 1.7 min (12 k-points, bands at 52 k-points) on 16 vCPUs (Intel Xeon), summing to 3.0 min.", "Our DFT code, HSE06 single point (52 atoms, 4 k-points): 5.5 min on 32 vCPUs (Intel Xeon).", "Our DFT code, r²SCAN DFPT Γ-point phonons, permittivity and Born charges with their ground state (52 atoms, 12 k-points, further k-points of its own for the field's response): 15 min on 16 vCPUs (Intel Xeon).", "pydefect, finite-size charge corrections, 11 runs: 2 to 3 s each on 4 vCPUs, summing to 23 s.", "Its runs, timed or not, include those on the perfect crystal, and the semilocal search for the defect's structures."]}}